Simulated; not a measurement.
{"formula": "Rb2CdCl4", "space_group": "I4/mmm", "property": "Seebeck coefficient against doping and temperature", "of": {"carriers": "holes"}, "method": {"name": "Boltzmann equation at a constant relaxation time, on r²SCAN's bands with spin–orbit coupling and without rVV10", "program": "The DFT code and BoltzTraP2 26.3.1", "known_error": "In our only tests with gaps over 1 eV in r²SCAN, on three oxides and TiCoSb, whose gaps reach 2.2 eV, it fell short of all 14 measured coefficients, typically by a third. Our checks add no k-points between the lines that a note describes, so a value can occasionally be off by several times what they show, above all where many bands cross near an edge, as in a supercell."}, "notes": ["Each mass is that of one parabolic band with as many holes and the same conductivity or Seebeck coefficient.", "While one sign of carrier conducts, the coefficient depends on how the relaxation time changes with energy, and not on its length. The second set of values has scattering in proportion to the density of states, which in doped crystals missed measurements by more, nearly always falling short, and sometimes had the wrong sign.", "Doping only moves the Fermi level in the static crystal's bands, which is crude at 10²¹ per cm³. Phonon drag and polarons are left out, and whether the crystal can be so doped or so heated isn't calculated.", "The remaining notes are on the crystal's structure and ground state.", "The gap of a halide in r²SCAN+rVV10 is typically 25 to 35% too narrow, by our tests."], "caution": "Some of these results are doubtful; see the notes after them.", "values": {"net_doping_per_cm3": [1e+18, 1e+19, 1e+20, 1e+21], "seebeck_coefficient_microvolt_per_K": {"300 K": [636, 440, 262, 144], "600 K": [768, 570, 374, 188], "900 K": [807, 608, 410, 214]}, "seebeck_coefficient_with_scattering_by_density_of_states_microvolt_per_K": {"300 K": [541, 343, 150, 32], "600 K": [671, 472, 278, 114], "900 K": [736, 538, 341, 155]}, "seebeck_coefficient_by_axis_microvolt_per_K": {"a": {"300 K": [632, 436, 258, 142], "600 K": [765, 567, 371, 185], "900 K": [804, 605, 407, 210]}, "c": {"300 K": [836, 636, 427, 194], "600 K": [838, 640, 440, 234], "900 K": [857, 659, 460, 258]}}, "conductivity_over_relaxation_time_1e18_per_ohm_m_s": {"300 K": [0.02, 0.19, 1.7, 12], "600 K": [0.012, 0.12, 1.2, 11], "900 K": [0.0094, 0.094, 0.93, 8.7]}, "conductivity_over_relaxation_time_by_axis_1e18_per_ohm_m_s": {"a": {"300 K": [0.029, 0.29, 2.6, 17], "600 K": [0.017, 0.17, 1.7, 15], "900 K": [0.013, 0.13, 1.3, 12]}, "c": {"300 K": [0.001, 0.01, 0.12, 1.6], "600 K": [0.0016, 0.016, 0.16, 1.7], "900 K": [0.0017, 0.017, 0.17, 1.7]}}, "fermi_level_below_the_valence_band_top_eV": {"300 K": [-0.13, -0.07, 0.0, 0.07], "600 K": [-0.33, -0.22, -0.1, 0.04], "900 K": [-0.56, -0.38, -0.2, -0.01]}, "conductivity_mass_in_electron_masses": {"300 K": [1.4, 1.5, 1.6, 2.3], "600 K": [2.3, 2.3, 2.4, 2.7], "900 K": [3.0, 3.0, 3.0, 3.3]}, "seebeck_mass_in_electron_masses": {"300 K": [3.0, 3.1, 3.5, 5.8], "600 K": [4.2, 4.2, 4.3, 4.3], "900 K": [3.8, 3.8, 3.8, 3.6]}, "highest_power_factor_over_relaxation_time_1e10_W_per_m_K2_s": {"300 K": 25, "600 K": 37, "900 K": 39}, "doping_at_that_power_factor_per_cm3": {"300 K": 1e+21, "600 K": 1e+21, "900 K": 1e+21}, "seebeck_coefficient_at_that_power_factor_microvolt_per_K": {"300 K": 144, "600 K": 188, "900 K": 214}, "gap_of_these_bands_eV": 3.88}, "structure": {"cell": {"a": 5.17, "c": 16.116}, "sites": [["Rb", "4e", 0, 0, 0.3605], ["Cd", "2a", 0, 0, 0], ["Cl", "4c", 0, 0.5, 0], ["Cl", "4e", 0, 0, 0.1613]], "relaxed_in": "r²SCAN+rVV10", "starting_structure": "a calculated one from the Materials Project"}, "ground_state": {"method": "r²SCAN+rVV10", "program": "dft", "energy_above_hull_meV_per_atom": 16, "magnetic_order": "none"}, "notes_on_the_results": {"notes": ["The bands have a gap of 3.88 eV, against a gap of 3.88 eV without spin–orbit coupling.", "Within 0.3 eV of their top, the valence bands have maxima at the zone-boundary point k = (0.5, 0.5, 0) (one valley), at the zone-boundary point k = (0.5, 0.5, 0) (one valley, 0.10 eV lower) and at the zone-boundary point k = (0.5, 0.5, 0) (2 valleys, 0.24 eV lower). Here k is in the reciprocal axes of the conventional cell. Valleys with a barrier of under 15 meV between them count as one. Where two bands cross, the interpolation can make the crossing look like a valley.", "The sums count the calculated bands' states within 1.2 eV of the band edges, with BoltzTraP2's limit on the Fermi function's argument (fd._FD_XMAX) set to 60. For the second set, our script finds the mean squared velocity at each energy in bins of 0.005 meV, on up to eight randomly shifted k-meshes.", "BoltzTraP2 interpolated the bands from 345 k-points that symmetry leaves distinct, and misses further points near the edges by about 1 meV. The crystal's lattice planes lie up to 8.1 Å apart, so each k-point near a band edge was put on a line of 16 across the zone, at right angles to those planes. As a check, the sums were repeated with lines of half as many, and with a Fourier series that is smoother from one line to the next, each time with other random shifts. That changes the given tables of Seebeck coefficients and conductivities by 1% or less, with a coefficient's size taken as at least 86 μV/K and at most 500.", "The values without an axis are for grains of all orientations side by side. It can conduct under 5% as well along c as it does at best, so the coefficient there is of little use.", "The highest power factor is sought among the dopings of 10¹⁷ to 10²¹ per cm³ that give the coefficient the carriers' own sign, and leave the Fermi level within 0.5 eV of the gap. At 300, 600 and 900 K it is still rising at one of those limits.", "The remaining notes are on the crystal's structure and ground state.", "Learned potentials relaxed some other structures of this formula and put them higher, and DFT didn't calculate them, so one may still be lower."]}, "run_times": {"this_property": ["r²SCAN single point, 2 runs (7 atoms): 6 s (75 k-points) and 11 s (200 k-points) on 4 vCPUs (AMD EPYC).", "r²SCAN single point with band energies, 2 runs (7 atoms, 75 k-points): 8 s (bands at 14 k-points) and 11 s (bands at 50 k-points) on 4 vCPUs (AMD EPYC).", "r²SCAN+SOC single point with band energies, 3 runs (7 atoms, 75 k-points): from 5 s (bands at 32 k-points) to 11 s (bands at 118 k-points) on 16 vCPUs (AMD EPYC), summing to 22 s.", "r²SCAN+SOC single point with band energies (7 atoms, 75 k-points, bands at 214 k-points): 6.2 min on 4 vCPUs (Intel Xeon).", "BoltzTraP2, band interpolation and Boltzmann transport, 3 runs (7 atoms, 9 bands): from 18 s (345 irreducible k-points) to 27 s (222 irreducible k-points) on 4 vCPUs (AMD EPYC), summing to 66 s.", "BoltzTraP2, band interpolation and search for valleys (7 atoms, 9 bands, 137 irreducible k-points): 2 s on 4 vCPUs (AMD EPYC).", "Together these used 38 vCPU-minutes."]}}